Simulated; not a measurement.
{"formula": "RaBi2F12", "space_group": "P1", "property": "band gap", "method": {"name": "HSE06, without phonons or spin–orbit coupling, but for the values that name the coupling", "program": "dft"}, "notes": ["The change that spin–orbit coupling makes to the gap is from HSE06 made self-consistent with it.", "Coordinates of k are in the reciprocal axes of the conventional cell.", "The remaining notes are on the crystal's structure and ground state.", "Nearly all the compounds of Ra from which the hull is built are copies of like elements' compounds, so a missing competing phase is likelier than usual."], "caution": "The crystal's structure or ground state is in some doubt; see the notes after the results.", "values": {"band_gap_eV": 4.68, "gap_type": "indirect", "valence_top_at": "zone-boundary point k = (0.5, 0.5, 0.5)", "conduction_bottom_at": "Γ", "least_direct_gap_eV": 4.71, "least_direct_gap_at": "Γ", "band_gap_with_spin_orbit_eV": 4.71, "least_direct_gap_with_spin_orbit_eV": 4.75}, "structure": {"cell": {"a": 5.374, "b": 6.29, "c": 9.32, "alpha": 69.79, "beta": 73.78, "gamma": 59.83}, "sites": [["Ra", "1a", 0, 0, 0], ["Bi", "1a", 0.2754, 0.3112, 0.2568], ["Bi", "1a", 0.354, 0.5298, 0.6461], ["F", "1a", 0.0647, 0.1697, 0.4382], ["F", "1a", 0.1884, 0.6338, 0.2996], ["F", "1a", 0.1904, 0.3516, 0.8487], ["F", "1a", 0.2929, 0.7787, 0.7599], ["F", "1a", 0.407, 0.2628, 0.5553], ["F", "1a", 0.3691, 0.0455, 0.1445], ["F", "1a", 0.4694, 0.4564, 0.0496], ["F", "1a", 0.5545, 0.6791, 0.4592], ["F", "1a", 0.6901, 0.101, 0.2944], ["F", "1a", 0.7316, 0.2943, 0.7376], ["F", "1a", 0.919, 0.5302, 0.1463], ["F", "1a", 0.9492, 0.7476, 0.6018]], "relaxed_in": "r²SCAN", "starting_structure": "a guess, made by putting other elements into another crystal's structure, with its cell estimated from like compounds, by learned potentials and a fit to DFT's volumes"}, "ground_state": {"method": "r²SCAN", "program": "dft", "energy_above_hull_meV_per_atom": 0, "band_gap_eV": 3.23, "band_gap_with_spin_orbit_eV": 3.26, "magnetic_order": "none"}, "notes_on_the_results": {"notes": ["The remaining notes are on the crystal's structure and ground state.", "The crystal's relaxation moved far from the starting structure."], "on_the_method": {"known_error": "In our tests on ten ionic halides to which it gave 4 to 6 eV, HSE06 was 1.1 to 2.6 eV narrower than the measured band gap."}}, "run_times": {"this_property": ["HSE06 single point with band energies, 2 runs (15 atoms): 27 s (24 k-points, bands at 4 k-points) and 27 s (18 k-points, bands at 2 k-points) on 16 vCPUs (Intel Xeon).", "HSE06+SOC single point with band energies (15 atoms, 18 k-points, bands at 2 k-points): 10 min on 32 vCPUs (Intel Xeon).", "Together these used 5.8 vCPU-hours."]}}